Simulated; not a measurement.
{"film": "amorphous In–Ga–Zn oxide (In:Ga:Zn = 5:1:6)", "defect": "an oxygen vacancy", "method": "Plane-wave PAW DFT in VASP 6.6.1, with the potentials In_d, Ga_d_GW, Zn, O and H, at 450 eV, in a periodic amorphous cell of about 72 metal atoms, made self-consistent at the one k-point (¼, ¼, ¼). Each run begins with a rough one in PBEsol, which in a charged cell gives a BRMIX warning, as it starts from neutral atoms. Every run is a single point at a structure that r²SCAN relaxed in our DFT code, in a cell that a learned potential had quenched. A defect's structure is a minimum from a search about one site. It needn't be the lowest there, nor its charge the stable one. The cell has one defect for about 100 O, and a uniform background cancels any charge. Its O are matched to the perfect film's by the least movement, which also names any vacant site, and a distance from the defect is from the nearest of that site and its H. r²SCAN and LAK are meta-GGAs, and HSE06 is a screened hybrid. A shift is a core electron's binding energy, as XPS sees it, less its element's mean in the perfect cell. An initial-state shift has no hole, and is that of the depth of r²SCAN's 1s level, for the metals too. A shift with the hole comes from the cost in total energy of taking an electron from one atom's O 1s, In 3d, Ga 2p or Zn 2p shell and out of the cell, while the valence electrons relax, without spin, and the atoms and the other core electrons are held. That cost less the 1s level's depth is set against its mean over eight O, or two atoms of that metal, drawn at random from the perfect cell, and the difference is added to the initial-state shift. A defect's cell is aligned with the perfect one on the levels of the half of the atoms that lie furthest from the defect. The atoms described are any hydroxyl's O, the nearest metal to any H on metal and, where electrons are trapped, the nearby metal or pair of metals whose spheres gain most s electrons in r²SCAN. Beside an H, those must also match the metals that hold the electrons in our DFT code. If that leaves no O or no metal, the most changed one is added, which is that within 4 Å whose 1s level the defect moves most, up or down. In, Ga and Zn count as bonded to O within 2.65, 2.35 and 2.5 Å, and to H within 2.45, 2.2 and 2.25, and H to O within 1.3.", "film's_making": "The film is modelled by 7 cubic, periodic and stoichiometric cells of 162 atoms, with no surface and no hydrogen of their own. A learned potential cooled each from a melt, at 10 K/ps from 1,900 to 700 K, at no pressure. 1 more of this film's cells was dropped for beginning to crystallise. r²SCAN relaxed the cells to zero pressure, though a cube keeps a shear stress of about 1 GPa, and aged them: it put a vacancy (neutral, and +2) or a proton at each O, or a hydride beside each metal atom, relaxed, undid that and relaxed again, and kept any form that was over 0.04 eV lower with no O–O or metal–metal bond. A wider search can still find lower ones. A sputtered or ALD film isn't made so, and its structure may differ.", "known_errors": "An initial-state shift can have the wrong sign beside a defect: in our first 450 or so defects, r²SCAN's hole added 0.4 to 1.0 eV at a hydroxyl, and took 0.3 to 1.0 eV from a metal with trapped electrons, 0.2 ± 0.1 from a hydride's metal and 0.1 ± 0.2 from an O beside a vacancy. Beside a charged defect that was alone, with no free carriers, the shifts would be roughly 0.2 eV higher for each positive charge and lower for each negative one, which can be 100% of them, and that isn't added. The few drawn atoms leave the zero of the shifts with a hole unsure by about 0.04 eV, or 8% of a shift of 0.5 eV. In five defects' cells, a cutoff of 600 eV or four k-points moved r²SCAN's shifts by at most 0.01 eV, or 2% of their mean size. Between gases, such shifts were within about 5% of those of PySCF with all electrons, though each metal had only two or three gases. No larger cell was tried, and no second code has repeated a film.", "lab_check": "Against hydroxyls' measured O 1s shifts in eight crystalline hydroxides and oxyhydroxides, r²SCAN's were 14% (0.16 eV) off on average, mostly too small, which passes our bar of 25%. LAK's and HSE06's were 12% off. In amorphous InGaZnO₄, ZnGa₂O₄ and ZnAl₂O₄, seven separations of O 1s from a metal's line, less the same in that metal's own oxide, were 92% (0.23 eV) off in r²SCAN, which misses that bar, though the sources themselves scatter by 0.1 to 0.3 eV. The shifts of metal–metal bonds in GaSe and InSe had the right sign and were 33% too small, but are too few for a test. No shift at a vacancy or a hydride was checked.", "series": "XPS shifts: oxygen vacancies in amorphous In–Ga–Zn oxide (In:Ga:Zn = 5:1:6)", "cell": {"name": "cell 4, site 151", "atoms_with_no_defect": "In30 Ga6 Zn36 O90", "side_Å": 12.75, "film's_density_g/cm³": 6.14}, "charge": "0", "metals_about_the_vacant_site_in_the_perfect_film": "In2Ga", "atoms_within_4_Å_of_the_defect_or_described_below,_by_their_numbers_in_this_cell,_xyz_in_Å": "the vacant site: 0.00 0.00 0.00; Ga 30: 1.33 -0.39 -0.54; In 29: -0.05 -0.70 1.64; O 92: 1.91 1.37 -0.93; O 84: 1.05 -1.42 -2.07; O 108: -1.54 2.46 0.23; O 103: -0.17 1.04 2.86; O 127: 2.99 -0.96 0.18; Zn 50: -0.56 2.62 1.81; O 83: -1.90 -1.60 2.07; O 88: -2.39 0.84 -2.06; In 9: -0.93 2.67 -1.69; Zn 57: 0.09 -3.12 -1.36; Zn 63: -2.27 -1.15 -2.37; O 131: 0.03 -3.48 0.56; O 122: 1.44 -1.37 2.95; O 76: 0.10 1.63 -3.18; O 143: -1.86 -2.78 -1.38; Zn 48: -1.92 -3.07 0.67; Zn 54: 0.71 -0.25 -3.69; In 2: 3.27 1.89 0.55; O 105: -3.81 -0.85 -0.04; Ga 31: -3.81 0.80 -0.86", "about_this_form": ["The film doesn't go back once this defect is undone, so its changes include a lasting rearrangement."], "atoms": [{"line": "O 1s of atom 131", "is": "the most changed O within 4 Å", "neighbours_(and_how_many_O_each_metal_has)": "Zn at 1.96 Å (4 O), Zn at 1.99 Å (4 O), In at 2.05 Å (5 O)", "from_the_defect_Å": 3.53, "in_the_perfect_film": "Zn at 2.00 Å (4 O), In at 2.04 Å (4 O), Zn at 2.05 Å (4 O)", "moved_from_there_Å": 0.29, "initial-state_shift_in_r²SCAN_eV": -0.32, "of_which_the_change_from_the_perfect_film_eV": -0.61, "shift_with_the_hole_eV": {"r²SCAN": -0.38, "LAK": -0.36, "HSE06": -0.41}}, {"line": "In 3d of atom 29", "is": "a metal with a share of the trapped electrons", "neighbours": "O at 2.10, 2.10 and 2.13 Å; nearest metal Ga at 2.59 Å", "from_the_defect_Å": 1.78, "in_the_perfect_film": "O at 2.03, 2.05, 2.06 and 2.10 Å; nearest metal Zn at 3.14 Å", "moved_from_there_Å": 0.27, "s_electrons_gained_in_r²SCAN": 0.11, "initial-state_shift_in_r²SCAN_eV": -0.13, "of_which_the_change_from_the_perfect_film_eV": -0.1, "shift_with_the_hole_eV": {"r²SCAN": -0.52, "LAK": -0.58, "HSE06": -0.55}}, {"line": "Ga 2p of atom 30", "is": "a metal with a share of the trapped electrons", "neighbours": "O at 1.86, 1.89 and 1.90 Å; nearest metal In at 2.59 Å", "from_the_defect_Å": 1.49, "in_the_perfect_film": "O at 1.80, 1.82, 1.84 and 1.92 Å; nearest metal In at 2.96 Å", "moved_from_there_Å": 0.39, "s_electrons_gained_in_r²SCAN": 0.06, "initial-state_shift_in_r²SCAN_eV": 0.03, "of_which_the_change_from_the_perfect_film_eV": -0.18, "shift_with_the_hole_eV": {"r²SCAN": -0.43, "LAK": -0.5, "HSE06": -0.44}}], "other_atoms_within_4_Å": {"columns": "the atom (and its neighbours), its distance from the defect in Å, its initial-state shift in r²SCAN, and the change in that from the perfect film, in eV", "rows": ["O 92 (InGaZn, was In2GaZn) 2.53 0.40 -0.61", "O 84 (GaZn3) 2.72 0.08 -0.20", "O 108 (In2Zn, was In2Zn2) 2.91 -0.12 -0.47", "O 103 (In2Zn2) 3.05 -0.11 -0.31", "O 127 (InGaZn) 3.14 0.04 -0.40", "Zn 50 (4 O) 3.23 -0.07 -0.29", "O 83 (InZn3) 3.23 -0.02 -0.18", "O 88 (In2GaZn) 3.26 0.15 -0.40", "In 9 (5 O, was 6 O) 3.30 0.16 -0.37", "Zn 57 (4 O) 3.40 -0.27 -0.26", "Zn 63 (4 O) 3.48 0.17 -0.10", "O 122 (InZn2) 3.56 -0.61 -0.48", "O 76 (In2Zn2) 3.57 -0.26 -0.29", "O 143 (InZn3) 3.62 -0.05 -0.11", "Zn 48 (4 O) 3.68 -0.01 -0.21", "Zn 54 (5 O) 3.77 -0.15 0.02", "In 2 (4 O) 3.82 0.43 -0.15", "O 105 (InGaZn) 3.91 -0.21 -0.13", "Ga 31 (4 O) 3.99 0.02 -0.18"]}, "initial-state_shifts_in_r²SCAN_of_the_cell's_89_O": {"mean_change_from_the_perfect_film_of_the_12_within_4_Å_eV": -0.35, "greatest_eV": {"here": 0.62, "at_the_same_sites_in_the_perfect_film": 1.01}, "number_over_+0.8_eV": {"here": 0, "at_the_same_sites_in_the_perfect_film": 1}}, "mean_seconds_for_one_hole_on_16_vCPUs,_with_the_last_two_starting_from_r²SCAN's_orbitals": {"the start in PBEsol": 231, "r²SCAN": 389, "LAK": 436, "HSE06": 2573}, "run_times": ["r²SCAN ground state, with core levels and field gradients, in VASP, 2 runs (161 to 162 atoms): 558 to 704 s each on 16 vCPUs (AMD EPYC, Intel Xeon).", "single points with a core hole in r²SCAN, then LAK, then HSE06, in VASP, 3 runs (161 atoms): 3,315 to 3,941 s each on 16 vCPUs (AMD EPYC, Intel Xeon).", "LAK ground state, with core levels and field gradients, in VASP (161 atoms): 651 s on 16 vCPUs (Intel Xeon).", "HSE06 ground state, with core levels and field gradients, in VASP (161 atoms): 3,175 s on 16 vCPUs (Intel Xeon)."]}